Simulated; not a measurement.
{"formula": "Mg2VO3(PO4)", "space_group": "Cm", "property": "phonon spectrum", "method": {"name": "harmonic phonons by finite displacements in r²SCAN", "program": "The DFT code for the forces and phonopy 4.13 for the interpolation, with our own scripts for the force constants and sums", "known_error": "In our tests of r²SCAN on insulators without moments, the highest optical frequency at Γ, without any longitudinal shift, was typically 1.3% from the measured one (91 crystals) and the entropy at 298 K 1.2% (62), with nine in ten within about 6 and 4%, but one soft polar mode was 30% too low."}, "notes": ["The force constants are from frozen waves at 6 distinct wavevectors, on a superlattice that is at least 9 Å across.", "The LO–TO splitting is from Born charges and ε∞ found by perturbation theory with r²SCAN.", "The optical frequencies at Γ are without the shift of the longitudinal modes.", "The sums over the modes are given whether or not the crystal survives to each temperature, and leave out anharmonicity and thermal expansion.", "An instability between the calculated wavevectors could be missed, as could a weak one to a uniform strain.", "The Debye temperature is that of a Debye spectrum with the same mean frequency, and can lie far from the usual one, which rests on the sound waves.", "The dispersion's lines are in the reciprocal axes of the conventional cell, and run from Γ up to the wave that doubles the primitive cell. A point with * is interpolated, which is least sure for the lowest branches, and can make a real mode imaginary. At ζ = 0 the longitudinal modes have their shift for that direction. On a superlattice under 10 Å across, a low mode with * can be off by half or more, as one was in our test of HfVGe. Here the interpolation may well make the lowest modes too soft.", "Wavevectors q are in the reciprocal axes of the conventional cell. After ≡ comes the shortest equivalent one.", "The remaining notes are on the crystal's structure and ground state.", "In our tests on thirteen oxides of pentavalent V, the gap in r²SCAN was from 13% narrower than the measured one to 30% wider, and more often wider."], "caution": "Some of these results are doubtful; see the notes after them.", "structure": {"cell": {"a": 6.391, "b": 8.445, "c": 4.736, "beta": 103.15}, "sites": [["Mg", "4b", 0, 0.1893, 0], ["V", "2a", 0.2606, 0, 0.5975], ["P", "2a", 0.7276, 0, 0.4051], ["O", "2a", 0.1166, 0, 0.2489], ["O", "2a", 0.5243, 0, 0.5332], ["O", "2a", 0.9124, 0, 0.6813], ["O", "4b", 0.227, 0.3504, 0.2229], ["O", "4b", 0.2613, 0.169, 0.7904]], "relaxed_in": "r²SCAN", "starting_structure": "a calculated one from the Open Quantum Materials Database"}, "values": {"has_imaginary_modes": false, "highest_frequency_cm-1": 1160, "optical_frequencies_at_gamma_cm-1": [113, 167, 177, 216, 222, 227, 243, 256, 270, 306, 331, 342, 354, 355, 389, 396, 448, 460, 465, 489, 543, 557, 649, 829, 865, 865, 965, 1027, 1067, 1079], "highest_longitudinal_frequency_at_gamma_cm-1": 1160, "frequencies_at_zone_boundary_cm-1": {"q = (1/2, 1/2, 1/2)": [72, 120, 135, 157, 167, 188, 197, 224, 234, 245, 266, 275, 298, 309, 329, 344, 384, 393, 416, 429, 458, 477, 513, 549, 564, 654, 834, 875, 901, 984, 1067, 1085, 1095], "q = (1, 0, 1/2) ≡ (0, 1, 1/2)": [86, 128, 128, 145, 163, 175, 199, 215, 221, 222, 255, 291, 306, 323, 331, 353, 366, 387, 402, 438, 451, 467, 486, 556, 560, 667, 840, 887, 894, 965, 1033, 1084, 1099], "q = (1/2, 1/2, 0)": [88, 103, 125, 139, 161, 180, 181, 214, 217, 257, 272, 297, 302, 318, 338, 355, 369, 398, 422, 446, 448, 487, 505, 542, 569, 651, 840, 866, 915, 984, 1044, 1081, 1137], "q = (0, 0, 1/2)": [104, 124, 140, 161, 181, 186, 196, 219, 221, 248, 274, 296, 297, 314, 326, 328, 376, 401, 418, 428, 452, 473, 494, 553, 556, 658, 859, 867, 902, 956, 1039, 1073, 1126], "q = (1, 0, 0) ≡ (0, 1, 0)": [125, 131, 164, 166, 175, 176, 201, 214, 233, 254, 258, 283, 297, 300, 324, 353, 378, 390, 399, 428, 457, 473, 494, 544, 565, 659, 848, 882, 889, 963, 1033, 1081, 1120]}, "dispersion_cm-1": {"(ζ, 0, 0)": {"ζ = 0": [0, 0, 0, 113, 167, 178, 216, 227, 228, 250, 256, 282, 306, 333, 354, 355, 382, 396, 406, 452, 465, 489, 523, 552, 557, 660, 851, 865, 891, 989, 1055, 1079, 1139], "ζ = 1/2*": [95, 104, 123, 137, 163, 170, 182, 215, 216, 243, 261, 285, 302, 331, 345, 363, 387, 393, 421, 431, 450, 492, 506, 542, 566, 658, 849, 879, 889, 985, 1041, 1101, 1127], "ζ = 1": [125, 131, 164, 166, 175, 176, 201, 214, 233, 254, 258, 283, 297, 300, 324, 353, 378, 390, 399, 428, 457, 473, 494, 544, 565, 659, 848, 882, 889, 963, 1033, 1081, 1120]}, "(0, ζ, 0)": {"ζ = 0": [0, 0, 0, 120, 167, 177, 217, 222, 237, 243, 256, 270, 331, 331, 342, 355, 370, 389, 397, 448, 460, 482, 492, 543, 568, 649, 829, 865, 949, 965, 1027, 1067, 1140], "ζ = 1/2*": [69, 89, 112, 154, 172, 179, 204, 229, 236, 245, 262, 276, 307, 323, 335, 348, 366, 388, 410, 433, 461, 474, 494, 542, 569, 654, 837, 866, 927, 965, 1029, 1074, 1131], "ζ = 1": [125, 131, 164, 166, 175, 176, 201, 214, 233, 254, 258, 283, 297, 300, 324, 353, 378, 390, 399, 428, 457, 473, 494, 544, 565, 659, 848, 882, 889, 963, 1033, 1081, 1120]}, "(0, 0, ζ)": {"ζ = 0": [0, 0, 0, 113, 167, 179, 216, 225, 227, 248, 256, 306, 309, 332, 346, 354, 388, 396, 403, 457, 465, 472, 489, 546, 557, 649, 831, 865, 938, 966, 1034, 1079, 1126], "ζ = 1/4*": [73, 82, 118, 131, 160, 178, 214, 217, 225, 251, 271, 287, 306, 320, 340, 349, 384, 400, 407, 442, 457, 474, 492, 552, 555, 653, 842, 866, 922, 962, 1037, 1076, 1126], "ζ = 1/2": [104, 124, 140, 161, 181, 186, 196, 219, 221, 248, 274, 296, 297, 314, 326, 328, 376, 401, 418, 428, 452, 473, 494, 553, 556, 658, 859, 867, 902, 956, 1039, 1073, 1126]}}, "density_of_states": {"bin_width_cm-1": 100, "percent_of_modes": [4, 16, 17, 17, 15, 7, 3, 0, 8, 4, 6, 3]}, "mean_frequency_cm-1": 461, "mean_frequency_by_element_cm-1": {"Mg": 290, "V": 418, "P": 639, "O": 490}, "debye_temperature_of_the_mean_frequency_K": 884, "widest_gap_cm-1": 158, "branch_groups": [{"branches": 23, "range_cm-1": [0, 524], "kinetic_energy_percent": {"O": 60, "Mg": 26}}, {"branches": 2, "range_cm-1": [540, 573], "kinetic_energy_percent": {"O": 74, "P": 22}}, {"branches": 1, "range_cm-1": [648, 667], "kinetic_energy_percent": {"O": 51, "P": 39}}, {"branches": 3, "range_cm-1": [825, 949], "kinetic_energy_percent": {"O": 75, "V": 22}}, {"branches": 1, "range_cm-1": [956, 990], "kinetic_energy_percent": {"O": 81, "P": 16}}, {"branches": 3, "range_cm-1": [1027, 1160], "kinetic_energy_percent": {"O": 69, "P": 29}}], "zero_point_energy_meV_per_atom": 85.7, "vibrational_free_energy_meV_per_atom": {"50 K": 86, "100 K": 85, "200 K": 78, "298 K": 64, "600 K": -9, "1000 K": -158}, "vibrational_entropy_J_per_K_mol_atoms": {"50 K": 0.7, "100 K": 3.4, "200 K": 10.0, "298 K": 16.0, "600 K": 29.8, "1000 K": 41.5}, "isochoric_heat_capacity_J_per_K_mol_atoms": {"50 K": 1.9, "100 K": 6.3, "200 K": 13.0, "298 K": 16.9, "600 K": 21.9, "1000 K": 23.7}, "isochoric_specific_heat_at_298_K_J_per_g_K": 0.767, "mean_on_site_force_constant_N_per_m": {"Mg": 140, "V": 785, "P": 984, "O": 316}, "rms_displacement_along_one_axis_at_298_K_Å": null, "rms_displacement_along_one_axis_at_0_K_Å": null, "rms_displacement_by_axis_at_298_K_Å": null}, "ground_state": {"method": "r²SCAN", "program": "dft", "energy_above_hull_meV_per_atom": 8, "magnetic_order": "none"}, "notes_on_the_results": {"notes": ["No mode is imaginary at the wavevectors that were calculated. Between them the interpolation dips to 5i cm⁻¹ in a few modes, which is probably its own error.", "The zone's boundary is listed only where a wave doubles the cell. The softest mode there has 70% of its kinetic energy on O and 14% on V. O moves furthest.", "The displacements are unsettled and may be far off, and the sums at 50 to 200 K are less sure than the rest, since they rest on the longest waves, which the interpolation makes too soft."]}, "run_times": {"this_property": ["r²SCAN single point, 39 runs (11 atoms, 192 k-points): 13 to 26 s each on 4 vCPUs (AMD EPYC), summing to 13 min.", "r²SCAN single point, 123 runs (22 atoms, 96 k-points): 8 to 15 s each on 16 vCPUs (AMD EPYC), summing to 26 min.", "r²SCAN DFPT permittivity and Born charges with their ground state (11 atoms, 80 k-points, further k-points of its own for the field's response): 11 s on 16 vCPUs (AMD EPYC).", "phonopy, phonon spectrum and thermal properties from given force constants (11 atoms): 4 s on 4 vCPUs (AMD EPYC).", "phonopy, phonon density of states from given force constants (11 atoms): 3 s on 4 vCPUs (AMD EPYC).", "phonopy, phonon dispersion from given force constants (11 atoms): 2 s on 4 vCPUs (AMD EPYC).", "Together these used 7.8 vCPU-hours."]}}